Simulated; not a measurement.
{"formula": "KGa2VO6", "space_group": "C2/c", "property": "effective masses", "method": {"name": "r²SCAN without spin–orbit coupling or phonons, as the bare bands' conductivity masses, averaged over each edge's carriers at 300 K", "program": "The DFT code and BoltzTraP2 26.3.1", "known_error": "We have no test on bands as narrow as its holes', whose masses depend strongly on the functional, and whose real carriers often hop as small polarons, while in our tests the electrons' masses of 12 semiconductors were 8% off HSE06's."}, "notes": ["A carrier's mass is the harmonic mean over directions.", "The distance to the next band is the least at one k-point, among the states within 0.1 eV of the edge.", "A density-of-states mass gives the effective density of states at 300 K, and can lie under the conductivity mass where a band isn't parabolic.", "Values are capped at 50 mₑ. A heavier mass is only rough, and the interpolation's noise can make it far too light.", "Coordinates of k are in the reciprocal axes of the conventional cell.", "The remaining notes are on the crystal's structure and ground state.", "In a chromate or an alkali metal's vanadate, the gap in r²SCAN can be too wide, as four were by 15 to 23% in our tests."], "structure": {"cell": {"a": 8.92, "b": 11.518, "c": 6.122, "beta": 113.38}, "sites": [["K", "4e", 0, 0.1039, 0.25], ["Ga", "8f", 0.1257, 0.4262, 0.1535], ["V", "4e", 0, 0.8017, 0.25], ["O", "8f", 0.0801, 0.2769, 0.0056], ["O", "8f", 0.1205, 0.4494, 0.4552], ["O", "8f", 0.1425, 0.1052, 0.7254]], "relaxed_in": "r²SCAN", "starting_structure": "a calculated one from the Alexandria database"}, "values": {"electron_mass_mₑ": 2.8, "electron_masses_by_direction_mₑ": {"along b": 2.5, "along [10−1]": 2.6, "at 23° from [101]": 3.5}, "electron_density_of_states_mass_mₑ": 2.4, "effective_density_of_conduction_states_at_300_K_per_cm3": 9.4e+19, "conduction_bottom_at": "zone-boundary point k = (0, 1, 0)", "distance_to_the_next_conduction_band_eV": 0.11, "hole_mass_mₑ": 19, "hole_masses_by_direction_mₑ": {"at 15° from the normal to the ab plane": 11, "at 15° from a": 18, "along b": "over 50"}, "hole_density_of_states_mass_mₑ": 17, "effective_density_of_valence_states_at_300_K_per_cm3": 1.8e+21, "valence_top_at": "near k = (0.37, 0.07, −0.29)", "distance_to_the_next_valence_band_eV": 0.0}, "ground_state": {"method": "r²SCAN", "program": "dft", "energy_above_hull_meV_per_atom": 59, "magnetic_order": "none"}, "notes_on_the_results": {"notes": ["Holes, whose edge lies at a point near k = (0.37, 0.07, −0.29): 11.3 mₑ at 15° from the normal to the ab plane, 17.6 at 15° from a and 61 along b, with a harmonic mean of 18.6. Their density-of-states mass, with all bands and valleys, is 17.5 mₑ. At the edge's own wavevector, the next band lies 0.14 eV lower. Among the states within 0.1 eV of the edge, that vertical distance falls to zero."]}, "run_times": {"this_property": ["r²SCAN single point with band energies, 5 runs (20 atoms, 36 k-points): from 10 s (bands at 127 k-points) to 29 s (bands at 320 k-points) on 16 vCPUs (Intel Xeon), summing to 85 s.", "r²SCAN single point with band energies (20 atoms, 36 k-points, bands at 1 k-point): 15 s on 4 vCPUs (Intel Xeon).", "BoltzTraP2, band interpolation and Boltzmann transport (20 atoms, 9 bands, 432 irreducible k-points): 6 s on 4 vCPUs (Intel Xeon).", "Together these used 24 vCPU-minutes."]}}